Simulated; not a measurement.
{"formula": "YScH2Br4", "space_group": "P-6m2", "property": "orbital make-up of the electronic states", "method": {"name": "r²SCAN+rVV10, with Löwdin's projections of the states", "program": "our DFT code", "known_error": "In our tests on 61 crystals, our DFT code and VASP agreed within 0.05 eV on a centre and 1 point on a share nine times in ten, but another choice of orbitals often changes a share by 10 to 60% of itself, and typically moves a centre by 0.1 eV, or by 0.3 for an early metal's d and 0.7 for a metal's p."}, "notes": ["Our DFT code projects the states on free atoms' orbitals, made orthogonal by Löwdin's method, and our own script averages over energy, so counts and shares are approximate.", "A shell's centre is the mean energy of the middle 80% of its filled states, over all its element's atoms, and its marks are the means around their 10% and 90% points. Its count includes its share of the bonds, so a formally empty shell has one too.", "The shares of the highest filled and the lowest empty state are means over any states that are degenerate with them. Those within 0.3 eV can differ, since a flatter band nearby can outweigh that state.", "The rest of the states lies in shells that aren't named, such as most elements' outer s, or in no orbital, as between the atoms. Most metals' empty p shells aren't projected on, so their neighbours' counts and shares take in part of that weight.", "The d shells of Y and Sc are wide enough to take in part of the neighbours' states, so their weight in the filled states can be too high.", "These states are calculated without spin–orbit coupling, which would split Br 4p.", "The remaining notes are on the crystal's structure and ground state.", "The gap of a halide in r²SCAN+rVV10 is typically 25 to 35% too narrow, by our tests."], "structure": {"cell": {"a": 3.706, "c": 13.917}, "sites": [["Y", "1a", 0, 0, 0], ["Sc", "1b", 0, 0, 0.5], ["H", "1c", "1/3", "2/3", 0], ["H", "1f", "2/3", "1/3", 0.5], ["Br", "2h", "1/3", "2/3", 0.3703], ["Br", "2i", "2/3", "1/3", 0.1397]], "relaxed_in": "r²SCAN+rVV10", "starting_structure": "a calculated one from the Open Quantum Materials Database"}, "values": {"filled_shells": {"Y 4d": {"electrons_per_atom": 1.9, "centre_eV": null, "lower_mark_eV": null, "upper_mark_eV": -1.3}, "Sc 3d": {"electrons_per_atom": 1.7, "centre_eV": null, "lower_mark_eV": null, "upper_mark_eV": -0.7}, "H 1s": {"electrons_per_atom": 1.2, "centre_eV": -2.81, "lower_mark_eV": -4.8, "upper_mark_eV": -0.7}, "Br 4p": {"electrons_per_atom": 5.3, "centre_eV": -2.44, "lower_mark_eV": -4.0, "upper_mark_eV": -1.3}}, "shares_within_0.3_eV_of_the_valence_band_top_percent": {"Br 4p": 53, "H 1s": 29, "Sc 3d": 16, "Y 4d": 1, "the rest": 1}, "shares_within_0.3_eV_of_the_conduction_band_bottom_percent": {"Sc 3d": 83, "Br 4p": 12, "Y 4d": 1, "H 1s": 1, "the rest": 3}, "shares_of_the_highest_filled_state_percent": {"Br 4p": 54, "H 1s": 34, "Sc 3d": 7, "Y 4d": 1, "the rest": 3}, "shares_of_the_lowest_empty_state_percent": {"Sc 3d": 83, "Br 4p": 16, "the rest": 1}}, "ground_state": {"method": "r²SCAN+rVV10", "program": "our DFT code", "energy_above_hull_meV_per_atom": 17, "magnetic_order": "none"}, "notes_on_the_results": {"notes": ["Part of Y 4d lies far down, among the s bands, which pull its lower mark down to −10.3 eV, and can pull its centre too, which comes out at −2.99 eV, so neither is given as a value.", "Part of Sc 3d lies far down, among the s bands, which pull its lower mark down to −7.5 eV, and can pull its centre too, which comes out at −2.34 eV, so neither is given as a value.", "Energies are from the valence-band top, and states are counted down to −12 eV, or −17 for Y 4d, Sc 3d and Br 4p. A shell may have gaps between its marks, so its centre is a mean and needn't be a level. Weight in a distant band can pull a mark far out, and the centre too."]}, "run_times": {"this_property": ["Our DFT code, r²SCAN+rVV10 single point with density of states (8 atoms, 192 k-points, 1,156-point k-mesh for the density of states): 9 s on 16 vCPUs (Intel Xeon)."]}}